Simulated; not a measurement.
{"formula": "HfZrCu2Ge4", "space_group": "P4mm", "property": "optical response and colour of a metal", "method": {"name": "r²SCAN", "program": "dft", "known_error": "In our tests on 21 metals, its reflectance near 633 nm missed the measured one by 4 percentage points in the median, but by 19 to 28 in copper, TiN and AuAl₂, and in an earlier test by 38 in VN."}, "notes": ["The spectrum is that of independent particles, without local fields or spin–orbit coupling. The free electrons' damping isn't calculated, but taken as 0.1 eV. The transitions between bands are smeared by 0.1 eV, and their lifetimes, which would smooth peaks and dips, are left out.", "A reflectance is a flat surface's at normal incidence, and the colour is that of its mirror reflection in daylight. They and ε are means over polarisations. The film is free-standing and has that mean ε, and the sunlight is AM1.5G. The sphere is far smaller than the wavelength, and a value for a range is a mean over photon energy.", "r²SCAN puts the filled d bands of Cu too high, so any transitions from them begin too low, in a true metal by some tenths of an eV.", "The lowest plasmon is taken as the first energy at which ε₁ rises through zero with an ε₂ under 2, or under 5 if that zero is sharp. The strongest peak of energy loss can lie far higher. Over 8 eV ε₁ often grazes zero, so the plasmon can be many eV wide, and another zero could have counted. Its energy hasn't been tested against measurement."], "structure": {"cell": {"a": 3.777, "c": 9.149}, "sites": [["Hf", "1a", 0, 0, 0], ["Zr", "1b", 0.5, 0.5, 0.4749], ["Cu", "2c", 0.5, 0, 0.7405], ["Ge", "1a", 0, 0, 0.5678], ["Ge", "1b", 0.5, 0.5, 0.9128], ["Ge", "2c", 0.5, 0, 0.2361]], "relaxed_in": "r²SCAN", "starting_structure": "a calculated one from the Open Quantum Materials Database"}, "values": {"unscreened_plasma_energy_of_free_electrons_eV": 4.69, "least_unscreened_plasma_energy_over_polarisations_eV": 3.64, "polarisation_of_plasmon_and_onset": "across c", "lowest_plasmon_eV": 17.87, "interband_onset_eV": null, "reflectance_percent": {"450 nm": 48, "550 nm": 56, "633 nm": 53, "650 nm": 53}, "permittivity_at_633_nm": {"ε1": 3.9, "ε2": 23}, "interband_ε2": {"0.5 eV": 37, "0.75 eV": 25, "1 eV": 29, "1.25 eV": 34, "1.5 eV": 27, "2 eV": 23, "3 eV": 17, "5 eV": 12}, "colour_CIELAB": {"L*": 79, "a*": -3, "b*": 6, "C*": 6}, "sunlight_absorbed_by_an_opaque_piece_percent": 42, "daylight_through_a_10_nm_film_percent": 20, "width_of_hyperbolic_range_eV": 0.0, "absorption_of_a_small_sphere_in_water_um2_per_um3": {"400 to 700 nm": 13, "700 to 1350 nm": 4.9}, "mean_interband_ε2_from_800_to_2500_nm": 29}, "ground_state": {"method": "r²SCAN", "program": "dft", "energy_above_hull_meV_per_atom": 0, "magnetic_order": "none"}, "notes_on_the_results": {"notes": ["The free electrons' plasma energy is 4.69 eV (5.1 across c and 3.6 along c). The plasmon is given for light polarised across c, where the crystal conducts best. That polarisation's ε₁ first rises through zero at 0.99 eV, but with an ε₂ of 30 that is too damped to count as a plasmon. The lowest zero that is sharp, or has little loss, is the plasmon at 17.87 eV.", "Up to 8 eV, the mean ε₂ of the transitions between bands has a local peak of 35 at 1.2 eV. For light polarised across c, the ε₂ of the transitions between bands is already over 1 at 0.3 eV, the lowest energy that is looked at, so no onset is given. A clear window, in which it stays under 1 just above the plasmon, is looked for only where the plasmon lies under 5 eV.", "At 633 nm, depending on the polarisation, it reflects 51% across c and 57% along c, a contrast of 5 points by the unrounded values.", "The absorption of a small sphere of it in water has no strong, clear peak between 0.5 and 5 eV, but rises to 46 μm² per μm³ by 5 eV. The sphere's plasmon needs ε₁ near −3.5 and a small ε₂.", "From 1.13 eV to 1.73 eV, ε₁ is negative for one polarisation and positive for another, and that is the widest of several such stretches. But to count as hyperbolic it has to be larger in size than ε₂ in both, and no such range is 0.05 eV wide. Within that stretch it comes nearest at 1.40 eV, where ε is −5.3 + 28i across c and 8.0 + 33i along c."]}, "run_times": {"this_property": ["r²SCAN single point with independent-particle optics (8 atoms, 432 k-points, 117 bands, k·p interpolation between the k-points): 88 s on 4 vCPUs (AMD EPYC)."]}}